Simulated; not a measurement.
{"formula": "RbInUCl6", "space_group": "P-31c", "property": "refractive index and optical absorption", "method": {"name": "r²SCAN+U by independent particles, moved to HSE06's gap, without excitons, local fields, phonons or spin–orbit coupling", "program": "dft", "known_error": "We have no test on magnets, and in our tests on 54 other crystals with direct gaps over 1.2 eV, it missed the refractive index measured below the gap by 3% on average."}, "notes": ["In a magnet one shift for all transitions is crude, and those within an ion's own shell, which colour many such crystals, are missing. With uranium, spin–orbit coupling could lower the edge by anything from almost nothing to about 1.2 eV, and no value from this spectrum is corrected for that. If p, d or f levels of uranium form a band edge, spin–orbit coupling mixes them, which can brighten a weak or forbidden transition, though not one that parity forbids, and can shrink the spread between polarisations. r²SCAN+U misplaces the f levels of uranium, so the transitions from or to them are unreliable.", "Spin–orbit coupling, which is left out, splits a partly filled f shell, and may change the gap and this spectrum markedly.", "The onsets share the error of HSE06's gap. We have no test on such magnets, and in our tests on four magnetic dioxides of actinides HSE06 missed the measured gap by 0.3 eV on average.", "The remaining notes are on the crystal's structure and ground state.", "The ground state's moments on uranium are the spins alone, without the orbital moments that spin–orbit coupling brings. The real moments on uranium, and their order, may be quite different, or they may vanish.", "In our tests on UO₂, CeO₂ and CeF₃, the gap in r²SCAN+U was about 1 to 3 eV too narrow (against the measured gaps in Chen and Kaltsoyannis, J. Phys. Chem. C 126, 11426, 2022; Lukens et al., Chemical Science, 2023; and Itoh et al., Journal of Luminescence, 2009).", "With spin–orbit coupling a gap in r²SCAN+U is usually too narrow, so it needn't be nearer the real one than the gap without.", "r²SCAN+U can choose the wrong magnetic order, or give one to a crystal that really has none."], "caution": "Some of these results are doubtful; see the notes after them.", "structure": {"cell": {"a": 7.784, "c": 12.698}, "sites": [["Rb", "2b", 0, 0, 0], ["In", "2c", "1/3", "2/3", 0.25], ["U", "2d", "2/3", "1/3", 0.25], ["Cl", "12i", 0.0505, 0.3924, 0.6313]], "relaxed_in": "r²SCAN+U (U = 1 eV on uranium)", "starting_structure": "a calculated one from the Alexandria database"}, "values": {"refractive_index_at_long_wavelengths": 1.7, "electronic_permittivity": 2.9, "refractive_index_at_589_nm": 1.74, "refractive_index_at_589_nm_by_polarisation": {"across c": 1.76, "along c": 1.7}, "birefringence_at_long_wavelengths": 0.055, "birefringence_at_589_nm": 0.066, "abbe_number": 23, "onset_of_direct_absorption_at_1_per_μm_eV": 3.01, "onset_above_band_gap_eV": 0.06, "onset_of_direct_absorption_at_10_per_μm_eV": 5.35, "direct_absorption_at_589_nm_per_μm": 0, "efficiency_of_an_ideal_solar_cell_0.5_μm_thick_by_direct_absorption_percent": 2.6}, "ground_state": {"method": "r²SCAN+U", "program": "dft", "energy_above_hull_meV_per_atom": 73, "magnetic_order": "ferromagnetic", "kind_of_order_is_decided_in_this_method": false}, "notes_on_the_results": {"notes": ["Every transition is moved up by 1.26 eV, which makes the least direct gap 2.96 eV, as in HSE06. That is also its band gap, to within 0.02 eV.", "The transition across r²SCAN+U's least direct gap, at Γ, is weak: its Kane energy 2|p|²/m is 0.01 eV, as a mean over polarisations (0.02 across c and 0.00 along c). That is summed over the 4 transitions within about 0.03 eV of the lowest. The first transition at that point whose mean Kane energy is 1 eV or more lies 2.55 eV higher.", "Some polarisation reaches 1 per μm at 2.99 eV, but from 3.19 to 3.42 eV none does, and only at 4.27 eV do they all. By axis, it is first reached at 2.99 eV across c and 4.27 eV along c. In between, the strongest absorption falls back to 0.03 per μm, at 3.27 eV.", "Up to 10 eV, the mean ε₂, smoothed by 0.1 eV, has peaks of 0.18 at 3.6 eV, 0.49 at 4.9 eV, 4.4 at 6.3 eV and 4.5 at 8.4 eV.", "Sunlight (AM1.5G) offers 2.2 mA/cm² above the band gap of 2.95 eV, of which a film 500 nm thick on a mirror, with no reflection at its front, absorbs 1.1. With only the radiative loss of a perfect absorber with that gap, a film's efficiency would be 2.6%.", "A weaker band lies below the main absorption, and the onset at 1 per μm may be either's.", "The remaining notes are on the crystal's structure and ground state.", "The magnetic order is undecided, since the lowest states are too close to rank with confidence. The spins lie 7.8 Å or more apart and hardly couple, so they would be paramagnetic at all but the lowest temperatures."]}, "run_times": {"this_property": ["HSE06 single point with band energies (18 atoms, 12 k-points, bands at 3 k-points, spin-polarised): 6.1 min on 16 vCPUs (Intel Xeon).", "HSE06 single point with band energies (18 atoms, 12 k-points, bands at 3 k-points, spin-polarised): 4.0 min on 32 vCPUs (Intel Xeon).", "PBEsol+U single point, 2 runs (18 atoms, 2×2×2 k-mesh, spin-polarised): 16 to 21 s each on 4 vCPUs.", "PBEsol+U search for the lowest filling of the orbitals (18 atoms, 2×2×2 k-mesh, spin-polarised, light settings): 47 s on 4 vCPUs (AMD EPYC).", "r²SCAN+U single point with independent-particle optics, 2 runs (18 atoms, 75 k-points, spin-polarised): 64 s (1 k-point for the optics, 62 empty bands) and 11 min (137 empty bands, k·p interpolation between the k-points) on 16 vCPUs (Intel Xeon).", "Together these used 7.0 vCPU-hours."]}}